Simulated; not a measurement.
{"subject": "A step of wet etching: the Si–Si bond of SiF₃–SiH₂OH, attacked in water by HF₂⁻, with 3 further water molecules", "context": "The cluster is a free molecule that stands for one site of silicon, with no lattice to hold it. The etchant is met in buffered and dilute HF. Clusters and etchants are crossed systematically, so this needn't be a workable etch, and one step's rate isn't a film's etch rate.", "cluster_smiles": "O[SiH2:2][Si:1](F)(F)F", "etchant_smiles": "[F-:3].F", "numbered_atoms": "1 is the centre, 2 leaves it, and 3 or an atom like it attacks. Protons on N, O, S and halogens are free to move, so the names are of the starting forms.", "total_charge": -1, "method": {"search": "A learned potential (OrbMol-v2), with a correction for the solvent that we fitted to DFT, searched at random for the complexes, intermediates and saddles, with protons passing directly or by way of the other molecules. It kept only paths on which the named etchant breaks the named bond, though a water may bind the centre too, and which leave the cluster's other bonds whole. So an attack by another of the molecules, on another bond or on a capping group may be faster. Most of that search ran on a quicker network that we taught to copy the potential, which then refined the lowest. All structures are closed shells, so no path by way of radicals, or of the solid's own electrons and holes, was searched.", "structures_and_vibrations": "B3LYP-D4 in PySCF, in a C-PCM continuum of water with SMD's radii (but at least 2 Å for metals), then converged the lowest candidates, followed each saddle downhill to both its ends by relaxations in short steps, and gave the vibrations, by differences of its forces. Its basis is def2-SVP on H to F, and def2-TZVP on heavier atoms without the main groups' f functions, with diffuse functions on N, chalcogens and halogens. Every structure, vibration and energy here is from DFT or beyond. ", "energies": "Final energies are single points by PySCF, in the def2-TZVPD basis with density fitting, in SMD's continuum of water at 25 °C, with SMD18's radii for Br and I and at least 2 Å for each metal. Elements past Kr have def2's scalar-relativistic core potentials, and there is no other relativity, no spin–orbit coupling and no counterpoise correction. The second continuum is C-PCM, with 1.2 times the van der Waals radii (1.32 Å for H, and at least 2.4 Å for metals) and no surface tensions. The values in a vacuum are on the same structures. There most ions with two or more negative charges don't bind their last electrons, which only the basis holds in. CCSD(T) is a composite estimate of its basis limit in a vacuum, with ωB97M-V's solvation energy added: Hartree–Fock in quadruple zeta, MP2's correlation extrapolated from triple and quadruple zeta (both by PySCF), and Psi4's DLPNO-CCSD(T) less its local MP2 in triple zeta, with its normal cut-offs, but for a tight one on pairs and looser ones on triples. The bases are jun-cc-pV(n+d)Z for H, B to F and Al to Cl, cc-pwCVnZ for the d block, and aug-cc-pwCVnZ less its highest diffuse shell for the heavier p block, with core potentials from Cu on. The d block's outer cores and the heavier p block's d shells are correlated, and other cores are frozen. On 14 small reactions of ours, the local approximation was 0.014 eV (0.6% of their mean size) from canonical CCSD(T) on average, and at most 0.04 eV (3%), and bound every complex a little too weakly.", "charges_and_bond_orders": "Charges, Wiberg's bond orders (both in intrinsic atomic orbitals) and frontier levels are ωB97M-V's in SMD. Atoms are numbered by their lines in that point's own structure, and angles are in degrees.", "free_energies": "A free energy adds to each method's energy the zero-point and thermal terms of a rigid rotor and harmonic oscillator, with Grimme's free-rotor entropy for soft modes, at 1 mol/L. Each state is the lowest arrangement that was found for it, with no symmetry number or entropy of conformers, so values are for one bond. Changes of conformer and of hydrogen bonds, the moves of protons away from an intermediate's centre or within the reactants' and products' complexes, and a metal's uptake of water are all taken to be fast.", "barriers_and_rates": "The barrier is the largest rise in free energy along the path, from the separate reactants, their complex, or any intermediate that is reached before that rise's top. B3LYP-D4, with estimated thermal terms, judges which minima off the path are so reached. But where such a minimum seemed deep enough to raise the barrier, and its way in lay within about 30 kJ/mol of that top, ωB97M-V at 25 °C settles it for all methods. Every method's barrier is along the path that is lowest by ωB97M-V, which needn't be its own lowest. Rates are Eyring's, with no tunnelling or recrossing. The continuum is that of pure water at 25 °C at every temperature, which is a rough stand-in for a hot or concentrated bath, and its own entropy is counted in the energy. Bringing molecules together costs a gas's entropy here, so a barrier from the separate reactants probably grows too fast with temperature, by roughly 15 kJ/mol in 100 K, and these rates give no reliable activation energy."}, "known_errors": "These calculations missed their check against measurements, in every method. On 31 measured rates of molecules in water, ωB97M-V's barriers are 13 kJ/mol (17%) off on average, which is over a hundredfold in rate. It orders 49 of 53 clearly different pairs of molecules' rates rightly, but its differences are about as far off as the measured ones are large. Against 19 etch rates of Si, Ge and their compounds, each taken as one site's barrier, it's 27 kJ/mol (30%) off, and orders only 16 of 21 clear pairs rightly, so it doesn't predict selectivities. Its 22 activation energies are 30 kJ/mol (51%) too low on average. No molecule tested an oxidation, fluoride's attack on Si, or any bond of Si or Ge but Si–O, and nothing tested HfO₂, ZrO₂, a low-k film or any III–V compound but AlN. For Si–Si and Si–H bonds, ωB97M-V's barriers are 4 kJ/mol (5%) off on average against five etch rates of silicon, in baths with no oxidant. In our own tests, three new searches in place of the one, with an earlier and less thorough way of following them up, moved 102 barriers by 4 kJ/mol (6%) on average, 13 of them by over 10, and by at most 26. Converging and vibrating the structures again in a triple-zeta basis on every atom moved 21 smaller cases' barriers by 1.2 kJ/mol (1.4%) on average, and by at most 4. The forces leave out the grid's response. Adding it, on a finer grid, moved 34 structures' free energies by 0.3 kJ/mol on average (0.4% of a typical barrier), and by at most 3.", "separate_reactants": {"about": "The zero of every level is the cluster alone at 1 mol/L, and the etchant together with its waters at 1 mol/L, each in the continuum. The etchant's waters are arranged as in a further search, for forms with fewer hydrogen bonds, whose softer vibrations lower the free energy. ", "cluster": {"centre": "Si3", "centre's_charge": 1.65, "centre's_neighbours": [{"atoms": "Si3–Si2", "group": "SiH₂(O), which leaves", "length_ang": 2.35, "bond_order": 0.88, "charge": 0.85}, {"atoms": "Si3–F4", "group": "F", "length_ang": 1.604, "bond_order": 0.65, "charge": -0.58, "hydrogen_bonds_accepted": 0, "angle_from_the_leaving_atom": 114}, {"atoms": "Si3–F5", "group": "F", "length_ang": 1.604, "bond_order": 0.64, "charge": -0.58, "hydrogen_bonds_accepted": 0, "angle_from_the_leaving_atom": 114}, {"atoms": "Si3–F6", "group": "F", "length_ang": 1.605, "bond_order": 0.64, "charge": -0.58, "hydrogen_bonds_accepted": 0, "angle_from_the_leaving_atom": 113}], "highest_filled_eV": -10.71, "lowest_empty_eV": 0.582}, "etchant_with_its_waters": {"molecules": "HF₂⁻ + 3 H₂O", "highest_filled_eV": -11.33, "imaginary_modes_counted_as_real_per_cm": ["52i"]}}, "mechanism": "associative: the centre takes a new group, and the bond breaks afterwards", "lowest_path_found": [{"point": "the reactants' complex", "molecules": "Si₂H₃OF₃ + HF₂⁻ + 3 H₂O", "free_energy_at_25_C_kJ_per_mol": {"ωB97M-V": 12.1, "PBE0-D3(BJ)": 18.0, "r²SCAN-D4": 6.3, "LC-ωPBE-D3(BJ)": 20.5, "CCSD(T)": 22.6, "ωB97M-V in C-PCM": 6.0}, "energy_without_thermal_terms_by_ωB97M-V_kJ_per_mol": -56.8, "centre": "Si3", "centre's_charge": 1.6, "centre's_neighbours": [{"atoms": "Si3–Si2", "group": "SiH₂(O), which leaves", "length_ang": 2.328, "bond_order": 0.88, "charge": 0.82}, {"atoms": "Si3–F4", "group": "F", "length_ang": 1.621, "bond_order": 0.61, "charge": -0.59, "hydrogen_bonds_accepted": 0, "angle_from_the_leaving_atom": 112}, {"atoms": "Si3–F5", "group": "F", "length_ang": 1.608, "bond_order": 0.63, "charge": -0.58, "hydrogen_bonds_accepted": 0, "angle_from_the_leaving_atom": 122}, {"atoms": "Si3–F6", "group": "F", "length_ang": 1.619, "bond_order": 0.62, "charge": -0.59, "hydrogen_bonds_accepted": 0, "angle_from_the_leaving_atom": 114}], "imaginary_modes_counted_as_real_per_cm": ["11i"]}, {"point": "saddle 1", "what": "Between the two ends of its descents, Si3–F7 forms.", "unstable_mode_per_cm": "135i", "that_mode_mostly_changes": ["Si3–F7"], "free_energy_at_25_C_kJ_per_mol": {"ωB97M-V": 13.0, "PBE0-D3(BJ)": 18.8, "r²SCAN-D4": 9.1, "LC-ωPBE-D3(BJ)": 22.9, "CCSD(T)": 19.9, "ωB97M-V in C-PCM": 12.6}, "energy_without_thermal_terms_by_ωB97M-V_kJ_per_mol": -58.0, "centre": "Si3", "centre's_charge": 1.6, "centre's_neighbours": [{"atoms": "Si3–Si2", "group": "SiH₂(O), which leaves", "length_ang": 2.345, "bond_order": 0.88, "charge": 0.83}, {"atoms": "Si3–F4", "group": "F", "length_ang": 1.614, "bond_order": 0.63, "charge": -0.58, "hydrogen_bonds_accepted": 0, "angle_from_the_leaving_atom": 120}, {"atoms": "Si3–F5", "group": "F", "length_ang": 1.642, "bond_order": 0.58, "charge": -0.61, "hydrogen_bonds_accepted": 0, "angle_from_the_leaving_atom": 104}, {"atoms": "Si3–F6", "group": "F", "length_ang": 1.615, "bond_order": 0.63, "charge": -0.58, "hydrogen_bonds_accepted": 0, "angle_from_the_leaving_atom": 122}, {"atoms": "Si3–F7", "group": "F", "length_ang": 2.259, "bond_order": 0.18, "charge": -0.59, "hydrogen_bonds_accepted": 3, "angle_from_the_leaving_atom": 79}], "other_imaginary_modes_counted_as_real_per_cm": ["11i"]}, {"point": "intermediate 1", "what": "an adduct", "molecules": "Si₂H₃OF₄⁻ + HF + 3 H₂O", "free_energy_at_25_C_kJ_per_mol": {"ωB97M-V": -16.9, "PBE0-D3(BJ)": -18.2, "r²SCAN-D4": -26.7, "LC-ωPBE-D3(BJ)": -12.3, "CCSD(T)": -7.7, "ωB97M-V in C-PCM": -22.4}, "energy_without_thermal_terms_by_ωB97M-V_kJ_per_mol": -96.1, "centre": "Si3", "centre's_charge": 1.65, "centre's_neighbours": [{"atoms": "Si3–Si2", "group": "SiH₂(O), which leaves", "length_ang": 2.343, "bond_order": 0.86, "charge": 0.73}, {"atoms": "Si3–F4", "group": "F", "length_ang": 1.644, "bond_order": 0.59, "charge": -0.61, "hydrogen_bonds_accepted": 0, "angle_from_the_leaving_atom": 124}, {"atoms": "Si3–F5", "group": "F", "length_ang": 1.643, "bond_order": 0.59, "charge": -0.61, "hydrogen_bonds_accepted": 0, "angle_from_the_leaving_atom": 123}, {"atoms": "Si3–F6", "group": "F", "length_ang": 1.719, "bond_order": 0.48, "charge": -0.65, "hydrogen_bonds_accepted": 0, "angle_from_the_leaving_atom": 87}, {"atoms": "Si3–F8", "group": "F", "length_ang": 1.74, "bond_order": 0.46, "charge": -0.62, "hydrogen_bonds_accepted": 1, "angle_from_the_leaving_atom": 94}]}, {"point": "saddle 2", "what": "Between the two ends of its descents, Si3–F7 forms and H18 moves from F7 to O10.", "unstable_mode_per_cm": "166i", "that_mode_mostly_changes": ["Si3–F7", "O10–H18", "F7–H18"], "free_energy_at_25_C_kJ_per_mol": {"ωB97M-V": 4.2, "PBE0-D3(BJ)": 10.5, "r²SCAN-D4": -4.2, "LC-ωPBE-D3(BJ)": 13.1, "CCSD(T)": 22.1, "ωB97M-V in C-PCM": 2.7}, "energy_without_thermal_terms_by_ωB97M-V_kJ_per_mol": -74.5, "centre": "Si3", "centre's_charge": 1.66, "centre's_neighbours": [{"atoms": "Si3–Si2", "group": "SiH₂(O), which leaves", "length_ang": 2.348, "bond_order": 0.85, "charge": 0.71}, {"atoms": "Si3–F4", "group": "F", "length_ang": 1.662, "bond_order": 0.57, "charge": -0.62, "hydrogen_bonds_accepted": 0, "angle_from_the_leaving_atom": 158}, {"atoms": "Si3–F5", "group": "F", "length_ang": 1.748, "bond_order": 0.45, "charge": -0.62, "hydrogen_bonds_accepted": 1, "angle_from_the_leaving_atom": 89}, {"atoms": "Si3–F6", "group": "F", "length_ang": 1.704, "bond_order": 0.5, "charge": -0.65, "hydrogen_bonds_accepted": 0, "angle_from_the_leaving_atom": 91}, {"atoms": "Si3–F7", "group": "F", "length_ang": 2.359, "bond_order": 0.15, "charge": -0.59, "hydrogen_bonds_accepted": 1, "angle_from_the_leaving_atom": 79}, {"atoms": "Si3–F8", "group": "F", "length_ang": 1.663, "bond_order": 0.54, "charge": -0.63, "hydrogen_bonds_accepted": 0, "angle_from_the_leaving_atom": 104}], "other_changing_bonds": [{"atoms": "F7–H18", "length_ang": 1.134, "bond_order": 0.41}, {"atoms": "O10–H18", "length_ang": 1.216, "bond_order": 0.41}]}, {"point": "intermediate 2", "what": "an adduct", "molecules": "Si₂H₄OF₅⁻ + 3 H₂O", "free_energy_at_25_C_kJ_per_mol": {"ωB97M-V": -5.7, "PBE0-D3(BJ)": 3.6, "r²SCAN-D4": -11.2, "LC-ωPBE-D3(BJ)": 4.7, "CCSD(T)": 14.0, "ωB97M-V in C-PCM": -5.2}, "energy_without_thermal_terms_by_ωB97M-V_kJ_per_mol": -93.1, "centre": "Si3", "centre's_charge": 1.73, "centre's_neighbours": [{"atoms": "Si3–Si2", "group": "SiH₂(O), which leaves", "length_ang": 2.408, "bond_order": 0.75, "charge": 0.57}, {"atoms": "Si3–F4", "group": "F", "length_ang": 1.716, "bond_order": 0.48, "charge": -0.66, "hydrogen_bonds_accepted": 0, "angle_from_the_leaving_atom": 90}, {"atoms": "Si3–F5", "group": "F", "length_ang": 1.715, "bond_order": 0.48, "charge": -0.66, "hydrogen_bonds_accepted": 0, "angle_from_the_leaving_atom": 91}, {"atoms": "Si3–F6", "group": "F", "length_ang": 1.759, "bond_order": 0.44, "charge": -0.63, "hydrogen_bonds_accepted": 1, "angle_from_the_leaving_atom": 90}, {"atoms": "Si3–F7", "group": "F", "length_ang": 1.697, "bond_order": 0.52, "charge": -0.65, "hydrogen_bonds_accepted": 0, "angle_from_the_leaving_atom": 178}, {"atoms": "Si3–F8", "group": "F", "length_ang": 1.753, "bond_order": 0.44, "charge": -0.62, "hydrogen_bonds_accepted": 1, "angle_from_the_leaving_atom": 90}]}, {"point": "saddle 3", "what": "Between the two ends of its descents, Si3–Si2 breaks.", "unstable_mode_per_cm": "63i", "that_mode_mostly_changes": ["Si2–Si3"], "free_energy_at_25_C_kJ_per_mol": {"ωB97M-V": 31.1, "PBE0-D3(BJ)": 52.0, "r²SCAN-D4": 37.1, "LC-ωPBE-D3(BJ)": 65.3, "CCSD(T)": 43.6, "ωB97M-V in C-PCM": 28.9}, "energy_without_thermal_terms_by_ωB97M-V_kJ_per_mol": -47.8, "centre": "Si3", "centre's_charge": 2.08, "centre's_neighbours": [{"atoms": "Si3–Si2", "group": "SiH₂(O), which leaves", "length_ang": 3.777, "bond_order": 0.06, "charge": 0.1}, {"atoms": "Si3–F4", "group": "F", "length_ang": 1.639, "bond_order": 0.59, "charge": -0.6, "hydrogen_bonds_accepted": 0, "angle_from_the_leaving_atom": 82}, {"atoms": "Si3–F5", "group": "F", "length_ang": 1.664, "bond_order": 0.56, "charge": -0.63, "hydrogen_bonds_accepted": 0, "angle_from_the_leaving_atom": 83}, {"atoms": "Si3–F6", "group": "F", "length_ang": 1.689, "bond_order": 0.53, "charge": -0.61, "hydrogen_bonds_accepted": 1, "angle_from_the_leaving_atom": 86}, {"atoms": "Si3–F7", "group": "F", "length_ang": 1.621, "bond_order": 0.6, "charge": -0.6, "hydrogen_bonds_accepted": 0, "angle_from_the_leaving_atom": 170}, {"atoms": "Si3–F8", "group": "F", "length_ang": 1.656, "bond_order": 0.56, "charge": -0.58, "hydrogen_bonds_accepted": 1, "angle_from_the_leaving_atom": 63}]}, {"point": "intermediate 3", "what": "an intermediate with the bond broken and a new group on the centre", "molecules": "SiF₅⁻ + SiH₄O + 3 H₂O", "free_energy_at_25_C_kJ_per_mol": {"ωB97M-V": 21.3, "PBE0-D3(BJ)": 36.5, "r²SCAN-D4": 22.6, "LC-ωPBE-D3(BJ)": 53.5, "CCSD(T)": 32.0, "ωB97M-V in C-PCM": 20.8}, "energy_without_thermal_terms_by_ωB97M-V_kJ_per_mol": -62.9, "centre": "Si3", "centre's_charge": 2.1, "centre's_neighbours": [{"atoms": "Si3–Si2", "group": "SiH₂(O), which leaves", "length_ang": 4.714, "bond_order": 0, "charge": 0.13}, {"atoms": "Si3–F4", "group": "F", "length_ang": 1.633, "bond_order": 0.59, "charge": -0.59, "hydrogen_bonds_accepted": 1, "angle_from_the_leaving_atom": 90}, {"atoms": "Si3–F5", "group": "F", "length_ang": 1.684, "bond_order": 0.53, "charge": -0.62, "hydrogen_bonds_accepted": 1, "angle_from_the_leaving_atom": 84}, {"atoms": "Si3–F6", "group": "F", "length_ang": 1.692, "bond_order": 0.52, "charge": -0.61, "hydrogen_bonds_accepted": 1, "angle_from_the_leaving_atom": 94}, {"atoms": "Si3–F7", "group": "F", "length_ang": 1.621, "bond_order": 0.61, "charge": -0.59, "hydrogen_bonds_accepted": 0, "angle_from_the_leaving_atom": 152}, {"atoms": "Si3–F8", "group": "F", "length_ang": 1.624, "bond_order": 0.61, "charge": -0.59, "hydrogen_bonds_accepted": 0, "angle_from_the_leaving_atom": 33}]}, {"point": "saddle 4", "what": "Between the two ends of its descents, Si3–O11 forms.", "unstable_mode_per_cm": "74i", "that_mode_mostly_changes": ["Si3–O11"], "free_energy_at_25_C_kJ_per_mol": {"ωB97M-V": 32.5, "PBE0-D3(BJ)": 49.3, "r²SCAN-D4": 34.8, "LC-ωPBE-D3(BJ)": 64.3, "CCSD(T)": 43.9, "ωB97M-V in C-PCM": 28.8}, "energy_without_thermal_terms_by_ωB97M-V_kJ_per_mol": -46.5, "centre": "Si3", "centre's_charge": 2.09, "centre's_neighbours": [{"atoms": "Si3–Si2", "group": "SiH₂(O), which leaves", "length_ang": 5.181, "bond_order": 0, "charge": 0.14}, {"atoms": "Si3–F4", "group": "F", "length_ang": 1.697, "bond_order": 0.52, "charge": -0.61, "hydrogen_bonds_accepted": 1, "angle_from_the_leaving_atom": 53}, {"atoms": "Si3–F5", "group": "F", "length_ang": 1.626, "bond_order": 0.59, "charge": -0.61, "hydrogen_bonds_accepted": 0, "angle_from_the_leaving_atom": 140}, {"atoms": "Si3–F6", "group": "F", "length_ang": 1.638, "bond_order": 0.59, "charge": -0.61, "hydrogen_bonds_accepted": 0, "angle_from_the_leaving_atom": 55}, {"atoms": "Si3–F7", "group": "F", "length_ang": 1.669, "bond_order": 0.55, "charge": -0.64, "hydrogen_bonds_accepted": 0, "angle_from_the_leaving_atom": 119}, {"atoms": "Si3–F8", "group": "F", "length_ang": 1.639, "bond_order": 0.59, "charge": -0.61, "hydrogen_bonds_accepted": 0, "angle_from_the_leaving_atom": 92}, {"atoms": "Si3–O11", "group": "OH₂", "length_ang": 3.019, "bond_order": 0.05, "charge": -0.73, "hydrogen_bonds_accepted": 1, "angle_from_the_leaving_atom": 44}]}, {"point": "intermediate 4", "what": "an intermediate with the bond broken and a new group on the centre", "molecules": "SiH₂OF₅⁻ + SiH₄O + 2 H₂O", "free_energy_at_25_C_kJ_per_mol": {"ωB97M-V": 7.2, "PBE0-D3(BJ)": 29.0, "r²SCAN-D4": 8.8, "LC-ωPBE-D3(BJ)": 38.7, "CCSD(T)": 23.7, "ωB97M-V in C-PCM": 6.3}, "energy_without_thermal_terms_by_ωB97M-V_kJ_per_mol": -84.7, "centre": "Si3", "centre's_charge": 2.01, "centre's_neighbours": [{"atoms": "Si3–Si2", "group": "SiH₂(O), which leaves", "length_ang": 4.563, "bond_order": 0, "charge": 0.16}, {"atoms": "Si3–F4", "group": "F", "length_ang": 1.677, "bond_order": 0.52, "charge": -0.64, "hydrogen_bonds_accepted": 0, "angle_from_the_leaving_atom": 37}, {"atoms": "Si3–F5", "group": "F", "length_ang": 1.695, "bond_order": 0.51, "charge": -0.61, "hydrogen_bonds_accepted": 1, "angle_from_the_leaving_atom": 94}, {"atoms": "Si3–F6", "group": "F", "length_ang": 1.733, "bond_order": 0.47, "charge": -0.6, "hydrogen_bonds_accepted": 1, "angle_from_the_leaving_atom": 52}, {"atoms": "Si3–F7", "group": "F", "length_ang": 1.68, "bond_order": 0.53, "charge": -0.64, "hydrogen_bonds_accepted": 0, "angle_from_the_leaving_atom": 140}, {"atoms": "Si3–F8", "group": "F", "length_ang": 1.679, "bond_order": 0.53, "charge": -0.65, "hydrogen_bonds_accepted": 0, "angle_from_the_leaving_atom": 128}, {"atoms": "Si3–O11", "group": "OH₂", "length_ang": 1.89, "bond_order": 0.4, "charge": -0.7, "hydrogen_bonds_accepted": 0, "angle_from_the_leaving_atom": 84}]}, {"point": "saddle 5", "what": "Between the two ends of its descents, H15 moves from O9 to Si2, H16 moves from O1 to O10 and H20 moves from O11 to O9.", "unstable_mode_per_cm": "734i", "that_mode_mostly_changes": ["Si2–H15", "O9–H15", "O11–H20", "O9–H20"], "free_energy_at_25_C_kJ_per_mol": {"ωB97M-V": 22.5, "PBE0-D3(BJ)": 35.9, "r²SCAN-D4": 8.4, "LC-ωPBE-D3(BJ)": 45.1, "CCSD(T)": 45.8, "ωB97M-V in C-PCM": 22.4}, "energy_without_thermal_terms_by_ωB97M-V_kJ_per_mol": -57.3, "centre": "Si3", "centre's_charge": 1.99, "centre's_neighbours": [{"atoms": "Si3–Si2", "group": "SiH₂(O), which leaves", "length_ang": 4.381, "bond_order": 0, "charge": 0.34}, {"atoms": "Si3–F4", "group": "F", "length_ang": 1.69, "bond_order": 0.5, "charge": -0.64, "hydrogen_bonds_accepted": 0, "angle_from_the_leaving_atom": 38}, {"atoms": "Si3–F5", "group": "F", "length_ang": 1.724, "bond_order": 0.49, "charge": -0.62, "hydrogen_bonds_accepted": 1, "angle_from_the_leaving_atom": 96}, {"atoms": "Si3–F6", "group": "F", "length_ang": 1.766, "bond_order": 0.43, "charge": -0.6, "hydrogen_bonds_accepted": 1, "angle_from_the_leaving_atom": 52}, {"atoms": "Si3–F7", "group": "F", "length_ang": 1.693, "bond_order": 0.52, "charge": -0.65, "hydrogen_bonds_accepted": 0, "angle_from_the_leaving_atom": 139}, {"atoms": "Si3–F8", "group": "F", "length_ang": 1.693, "bond_order": 0.52, "charge": -0.65, "hydrogen_bonds_accepted": 0, "angle_from_the_leaving_atom": 129}, {"atoms": "Si3–O11", "group": "OH", "length_ang": 1.785, "bond_order": 0.51, "charge": -0.83, "hydrogen_bonds_accepted": 1, "angle_from_the_leaving_atom": 80}], "other_changing_bonds": [{"atoms": "O1–H16", "length_ang": 1.024, "bond_order": 0.66}, {"atoms": "Si2–H15", "length_ang": 1.968, "bond_order": 0.41}, {"atoms": "O9–H15", "length_ang": 1.131, "bond_order": 0.5}, {"atoms": "O9–H20", "length_ang": 1.116, "bond_order": 0.52}, {"atoms": "O11–H20", "length_ang": 1.334, "bond_order": 0.31}]}, {"point": "the products' complex", "molecules": "SiH₂OF₅⁻ + SiH₄O + 2 H₂O", "free_energy_at_25_C_kJ_per_mol": {"ωB97M-V": -171.3, "PBE0-D3(BJ)": -139.8, "r²SCAN-D4": -170.2, "LC-ωPBE-D3(BJ)": -149.0, "CCSD(T)": -162.4, "ωB97M-V in C-PCM": -171.7}, "energy_without_thermal_terms_by_ωB97M-V_kJ_per_mol": -257.0, "centre": "Si3", "centre's_charge": 2.01, "centre's_neighbours": [{"atoms": "Si3–Si2", "group": "SiH₃(O), which leaves", "length_ang": 4.382, "bond_order": 0, "charge": 1.04}, {"atoms": "Si3–F4", "group": "F", "length_ang": 1.687, "bond_order": 0.52, "charge": -0.65, "hydrogen_bonds_accepted": 0}, {"atoms": "Si3–F5", "group": "F", "length_ang": 1.698, "bond_order": 0.51, "charge": -0.64, "hydrogen_bonds_accepted": 0}, {"atoms": "Si3–F6", "group": "F", "length_ang": 1.685, "bond_order": 0.52, "charge": -0.65, "hydrogen_bonds_accepted": 0}, {"atoms": "Si3–F7", "group": "F", "length_ang": 1.682, "bond_order": 0.53, "charge": -0.64, "hydrogen_bonds_accepted": 0}, {"atoms": "Si3–F8", "group": "F", "length_ang": 1.72, "bond_order": 0.47, "charge": -0.62, "hydrogen_bonds_accepted": 1}, {"atoms": "Si3–O10", "group": "OH₂", "length_ang": 1.885, "bond_order": 0.41, "charge": -0.71, "hydrogen_bonds_accepted": 0}]}], "barrier": {"at_25_C_kJ_per_mol": {"ωB97M-V": 49.4, "PBE0-D3(BJ)": 70.2, "r²SCAN-D4": 63.8, "LC-ωPBE-D3(BJ)": 77.6, "CCSD(T)": 53.5, "ωB97M-V in C-PCM": 51.3}, "range_over_the_methods_kJ_per_mol": 28.2, "that_range_as_percent_of_ωB97M-V's_barrier": 57, "by_ωB97M-V_it_runs": "from intermediate 1 to saddle 4", "its_parts_by_ωB97M-V_kJ_per_mol": {"energy_in_a_vacuum": 68.6, "the_continuum": -19.0, "zero_point_energy": 0.3, "thermal_enthalpy": -0.3, "minus_T_times_entropy": -0.3}, "the_same_rise_by_the_structures'_B3LYP-D4_kJ_per_mol": 75.2}, "rates": [{"celsius": 25, "barrier_by_ωB97M-V_kJ_per_mol": 49.4, "log10_of_the_rate_per_second_with_1_mol_per_L_of_etchant": {"ωB97M-V": 4.1, "PBE0-D3(BJ)": 0.5, "r²SCAN-D4": 1.6, "LC-ωPBE-D3(BJ)": -0.8, "CCSD(T)": 3.4, "ωB97M-V in C-PCM": 3.8}, "log10_of_the_dilute_rate_constant_from_the_separate_reactants_by_ωB97M-V_L_per_mol_s": 7.1}, {"celsius": 80, "barrier_by_ωB97M-V_kJ_per_mol": 49.2, "log10_of_the_rate_per_second_with_1_mol_per_L_of_etchant": {"ωB97M-V": 5.6, "PBE0-D3(BJ)": 2.5, "r²SCAN-D4": 3.5, "LC-ωPBE-D3(BJ)": 1.4, "CCSD(T)": 3.9, "ωB97M-V in C-PCM": 5.3}}], "net_reaction": {"about": "That bond's reaction with the neutral reagent, between separate molecules in the continuum with no explicit water, each at 1 mol/L but for water, which is pure. Against eight measured equilibria, ωB97M-V's net reactions are 28 kJ/mol (109%) too favourable for the four in which HF replaces a borate's OH, and 6 (47%) off on average for the rest. Against the NBS tables (Wagman et al., J. Phys. Chem. Ref. Data 11, Suppl. 2, 1982), ωB97M-V in SMD hydrates a lone HF 14 kJ/mol (43%) too weakly, and a water 4 kJ/mol (16%) too strongly, which by itself makes the side with HF too high.", "smiles": "F + O[SiH2][Si](F)(F)F >> F[Si](F)(F)F + O[SiH3]", "free_energy_at_25_C_kJ_per_mol": {"ωB97M-V": -141.5, "PBE0-D3(BJ)": -123.0, "r²SCAN-D4": -142.5, "LC-ωPBE-D3(BJ)": -125.7, "CCSD(T)": -144.5, "ωB97M-V in C-PCM": -143.5}, "energy_without_thermal_terms_by_ωB97M-V_kJ_per_mol": -134.5}, "other_saddles_or_held_points": {"about": "These are the structures' own B3LYP-D4 energies, with no thermal terms, above the reactants' complex. None is on the paths above.", "list": [{"between": ["intermediate 1", "an adduct"], "is_a_saddle": true, "energy_kJ_per_mol": -5.2, "changing_bonds_ang": ["Si–O 2.65"]}, {"between": ["the products' complex", "an intermediate with the bond broken and a new group on the centre"], "is_a_saddle": true, "energy_kJ_per_mol": 44.9, "changing_bonds_ang": ["O–H 1.20", "Si–H 2.19", "F–H 1.14", "O–H 1.04", "O–H 1.22", "O–H 1.20"]}, {"between": ["an intermediate with the bond broken and a new group on the centre", "an adduct"], "is_a_saddle": true, "energy_kJ_per_mol": 61.2, "changing_bonds_ang": ["Si–Si 3.50", "F–H 1.02", "O–H 1.39"]}, {"between": ["the products' complex", "intermediate 2"], "is_a_saddle": true, "energy_kJ_per_mol": 62.9, "changing_bonds_ang": ["Si–Si 3.18", "Si–H 2.12", "O–H 1.06"]}]}, "starts_in_the_search": 7662, "series": ["SiF₃ bound to a substituted Si, in which what changes is the group that leaves", "SiF₃–SiH₂OH with each etchant"], "structures_ang": {"the separate cluster": ["O 0.726 1.926 -0.126", "Si 1.017 0.336 0.210", "Si -0.917 -0.915 -0.255", "F -1.420 -0.778 -1.772", "F -0.752 -2.492 -0.010", "F -2.179 -0.480 0.635", "H 0.068 2.417 0.393", "H 1.367 0.093 1.629", "H 2.088 -0.108 -0.704"], "the reactants' complex": ["O 0.411 2.880 0.281", "Si -0.605 1.577 0.128", "Si -0.408 0.158 1.963", "F -1.732 0.205 2.896", "F -0.130 -1.416 1.784", "F 0.712 0.630 3.032", "F 2.970 2.043 0.202", "F 1.966 0.018 0.535", "O -2.344 -0.682 0.185", "O -1.147 -2.158 -1.772", "O 1.509 -1.897 -1.226", "H 1.380 2.708 0.245", "H -1.963 2.165 0.145", "H -0.350 0.851 -1.134", "H 2.538 1.051 0.358", "H -3.118 -0.230 -0.181", "H -0.175 -2.040 -1.612", "H -1.966 -1.207 -0.566", "H -1.303 -1.785 -2.652", "H 1.703 -1.155 -0.601", "H 2.051 -1.718 -2.009"], "saddle 1": ["O 1.904 -0.310 -2.521", "Si 2.451 0.398 -1.135", "Si 0.828 1.822 -0.218", "F -0.549 2.095 -1.016", "F 1.480 3.321 -0.370", "F 0.543 1.865 1.371", "F -0.151 -0.198 0.038", "F 0.412 -1.480 1.971", "O -2.140 -0.915 3.206", "O -0.450 -1.602 -2.218", "O -2.760 0.250 0.716", "H 1.069 -0.846 -2.487", "H 2.840 -0.589 -0.096", "H 3.639 1.194 -1.523", "H 0.198 -0.947 1.158", "H -1.238 -1.195 2.968", "H -2.455 -0.471 2.387", "H -0.508 -1.195 -1.324", "H -0.370 -2.555 -2.058", "H -2.905 1.208 0.751", "H -1.836 0.149 0.400"], "intermediate 1": ["O -0.515 1.122 -1.058", "Si -1.691 -0.027 -1.338", "Si -1.475 -2.051 -0.178", "F -0.840 -3.426 -0.817", "F -2.007 -2.274 1.361", "F -3.023 -2.477 -0.792", "F 3.190 0.597 0.962", "F 0.102 -1.657 0.444", "O 2.064 0.548 -1.536", "O 1.145 0.167 2.112", "O -0.444 2.226 1.442", "H -0.498 1.936 0.497", "H -1.772 -0.321 -2.799", "H -2.963 0.634 -0.949", "H 2.537 0.538 -0.675", "H 2.176 -0.346 -1.894", "H 0.436 0.882 -1.238", "H 2.300 0.412 1.493", "H 0.715 -0.541 1.580", "H -0.005 3.089 1.421", "H 0.569 0.969 1.962"], "saddle 2": ["O 1.185 0.147 1.497", "Si 2.014 0.581 0.082", "Si 0.591 1.631 -1.463", "F -0.628 1.772 -2.584", "F -0.635 1.722 -0.220", "F 1.696 1.313 -2.720", "F -0.033 -0.628 -1.733", "F 0.978 3.243 -1.332", "O -2.840 0.369 0.565", "O -1.465 -1.761 -0.253", "O 0.183 -2.388 1.742", "H 0.367 0.651 1.634", "H 3.149 1.465 0.500", "H 2.649 -0.684 -0.374", "H -2.942 0.466 1.524", "H -2.056 -1.049 0.127", "H -2.098 0.966 0.322", "H -0.727 -1.175 -1.021", "H -0.889 -2.076 0.504", "H 0.652 -1.518 1.715", "H 0.848 -3.047 1.490"], "intermediate 2": ["O 0.254 -1.431 -0.778", "Si 1.182 0.039 -1.189", "Si -0.014 2.050 -0.621", "F 0.644 2.831 -1.999", "F 1.291 2.582 0.357", "F -1.379 1.495 -1.582", "F -0.898 3.443 -0.227", "F -0.722 1.236 0.761", "O 0.616 -2.352 1.530", "O -2.232 -0.998 -1.205", "O 0.438 -0.016 2.823", "H 0.413 -1.846 0.174", "H 1.482 -0.221 -2.631", "H 2.448 -0.286 -0.467", "H 1.511 -2.713 1.635", "H -2.113 -0.036 -1.392", "H 0.580 -1.535 2.104", "H -2.564 -1.387 -2.029", "H -0.758 -1.363 -0.942", "H -0.184 0.000 3.566", "H 0.006 0.509 2.110"], "saddle 3": ["O 0.279 -1.655 -0.879", "Si 1.571 -0.455 -1.517", "Si -0.475 2.566 -0.540", "F 0.187 3.162 -1.916", "F 0.915 2.972 0.281", "F -1.698 1.886 -1.484", "F -1.413 3.718 0.110", "F -0.593 1.224 0.423", "O 0.558 -2.483 1.560", "O -2.184 -0.827 -1.209", "O 0.665 0.018 2.623", "H 0.391 -2.022 0.063", "H 2.509 -1.567 -1.992", "H 2.265 -0.307 -0.166", "H 1.409 -2.927 1.696", "H -2.107 0.142 -1.333", "H 0.633 -1.615 2.036", "H -2.571 -1.160 -2.034", "H -0.678 -1.358 -0.997", "H 0.077 0.160 3.381", "H 0.263 0.528 1.895"], "intermediate 3": ["O 0.775 -1.583 -0.580", "Si 2.214 -0.636 -1.316", "Si -0.937 1.603 1.382", "F -2.105 0.609 0.822", "F -1.136 2.589 0.032", "F -0.723 0.570 2.705", "F -1.377 2.811 2.370", "F 0.629 1.410 1.002", "O 0.601 -1.789 2.016", "O -1.496 -0.802 -1.614", "O -0.196 1.489 -2.462", "H 0.705 -1.679 0.426", "H 3.010 -1.881 -1.694", "H 2.911 -0.429 0.018", "H 0.119 -1.008 2.358", "H -2.017 -0.485 -0.856", "H 0.069 -2.554 2.284", "H -1.164 0.030 -2.036", "H -0.134 -1.318 -0.943", "H -0.413 2.004 -1.662", "H 0.667 1.049 -2.252"], "saddle 4": ["O -0.917 -0.446 1.498", "Si 0.506 -1.343 2.305", "Si 0.492 1.469 -2.047", "F 0.714 2.051 -0.469", "F 1.260 2.734 -2.720", "F 1.573 0.289 -1.697", "F 0.169 0.722 -3.504", "F -1.102 1.815 -1.886", "O -1.016 2.146 1.619", "O 0.763 -3.056 -0.596", "O -0.969 -0.974 -1.038", "H -1.006 -0.630 0.502", "H 1.343 -0.095 2.556", "H -0.132 -1.370 3.686", "H -0.386 2.286 0.880", "H -0.994 0.558 1.626", "H -0.581 2.518 2.402", "H -1.823 -1.245 -1.406", "H 0.854 -2.739 0.343", "H -0.388 -1.775 -1.067", "H 1.640 -2.915 -0.986"], "intermediate 4": ["O -1.303 -1.208 -0.859", "Si 0.135 -2.213 -1.524", "Si 0.229 1.460 1.182", "F 0.801 -0.110 1.047", "F -1.116 0.976 2.093", "F -0.669 1.231 -0.283", "F -0.231 3.075 1.165", "F 1.166 1.719 2.551", "O 2.303 0.326 -1.813", "O -2.190 -1.520 1.556", "O 1.703 1.951 0.105", "H -1.064 -0.250 -0.730", "H -0.750 -3.175 -2.303", "H 0.268 -3.096 -0.293", "H 1.697 -0.473 -1.835", "H -1.716 -1.467 0.032", "H 2.191 0.745 -2.682", "H -3.155 -1.498 1.653", "H -1.878 -0.642 1.864", "H 1.926 1.318 -0.668", "H 1.652 2.851 -0.258"], "saddle 5": ["O -1.401 -1.061 -0.980", "Si 0.094 -1.952 -1.571", "Si 0.131 1.521 1.099", "F 0.563 -0.112 1.040", "F -1.314 1.103 1.941", "F -0.778 1.316 -0.401", "F -0.309 3.156 1.081", "F 0.949 1.729 2.567", "O 2.179 0.332 -1.677", "O -2.377 -1.367 1.378", "O 1.594 1.870 0.137", "H -1.195 -0.088 -0.825", "H -0.586 -2.781 -2.633", "H 0.163 -2.978 -0.469", "H 1.458 -0.540 -1.704", "H -1.822 -1.345 -0.091", "H 3.053 -0.047 -1.477", "H -1.950 -2.054 1.913", "H -2.001 -0.516 1.703", "H 1.913 1.030 -0.848", "H 1.634 2.784 -0.180"], "the products' complex": ["O 2.167 0.514 0.014", "Si 1.654 2.058 -0.318", "Si -0.904 -0.889 1.674", "F -1.122 -2.544 1.920", "F -0.623 0.746 1.313", "F -2.568 -0.636 1.605", "F -0.825 -0.592 3.327", "F 0.793 -1.155 1.574", "O -2.214 0.593 -1.668", "O -0.988 -1.229 -0.178", "O 1.219 -1.547 -1.627", "H 1.664 -0.006 0.685", "H 2.741 2.657 -1.129", "H 0.405 2.073 -1.117", "H -3.062 0.873 -1.289", "H 1.755 -0.842 -1.201", "H -1.661 1.391 -1.649", "H -0.134 -1.416 -0.670", "H -1.472 -0.534 -0.713", "H 1.466 2.851 0.920", "H 1.712 -2.367 -1.473"]}, "run_times": ["search by a learned potential (OrbMol-v2) plus a model of solvation, 2 runs (12 to 21 atoms): 333 to 1,133 s each on 16 vCPUs (AMD EPYC).", "convergence of saddles, with the descents to their ends, by B3LYP-D4 in C-PCM water, in PySCF, 9 runs (21 atoms): 373 to 1,128 s each on 8 vCPUs (AMD EPYC, Intel Xeon).", "relaxation of the lowest candidates by B3LYP-D4 in C-PCM water, in PySCF, 8 runs (21 atoms): 35 to 635 s each on 8 vCPUs (AMD EPYC, Intel Xeon).", "vibrations by B3LYP-D4 in C-PCM water, in PySCF, 12 runs (21 atoms): 295 to 633 s each on 16 vCPUs (AMD EPYC, Intel Xeon).", "def2-TZVPD single points in PySCF, in four functionals in SMD water, and in ωB97M-V also in C-PCM and a vacuum, 19 runs (2 to 21 atoms): 11 to 904 s each on 4 vCPUs (AMD EPYC, Intel Xeon).", "search by a learned potential (OrbMol-v2) plus a model of solvation, 4 runs (2 to 9 atoms): 11 to 172 s each on 4 vCPUs (AMD EPYC, Intel Xeon).", "relaxation of the lowest candidates by B3LYP-D4 in C-PCM water, in PySCF, 5 runs (2 to 12 atoms): 12 to 105 s each on 4 vCPUs (AMD EPYC, Intel Xeon).", "vibrations by B3LYP-D4 in C-PCM water, in PySCF, 5 runs (2 to 12 atoms): 7 to 189 s each on 4 vCPUs (AMD EPYC)."]}